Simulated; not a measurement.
{"formula": "ErCl3", "space_group": "C2/m", "property": "Seebeck coefficient against doping and temperature", "of": {"carriers": "holes"}, "method": {"name": "Boltzmann equation at a constant relaxation time, on r²SCAN's bands with spin–orbit coupling and without rVV10", "program": "VASP 6.6.1 and BoltzTraP2 26.3.1", "known_error": "In our only tests with gaps over 1 eV in r²SCAN, on three oxides and TiCoSb, whose gaps reach 2.2 eV, it fell short of all 14 measured coefficients, typically by a third."}, "notes": ["The bands are VASP's, with its own PAW files, since our DFT code can't give spin–orbit coupling with the PAW files that we made to hold 4f in the core. So their gap without the coupling can differ from the ground state's.", "BoltzTraP2 interpolated the bands from 189 k-points that symmetry leaves distinct, and misses further points near the edges by about 1 meV.", "Each mass is that of one parabolic band with as many holes and the same conductivity or Seebeck coefficient.", "The values without an axis are for grains of all orientations side by side. In so low a symmetry the axes are the conductivity's principal ones, which are found anew at each doping and temperature.", "While one sign of carrier conducts, the coefficient depends on how the relaxation time changes with energy, and not on its length. The second set of values has scattering in proportion to the density of states, which in doped crystals missed measurements by more, nearly always falling short, and sometimes had the wrong sign.", "Doping only moves the Fermi level in the static crystal's bands, which is crude at 10²¹ per cm³. Phonon drag and polarons are left out, and whether the crystal can be so doped or so heated isn't calculated.", "The remaining notes are on the crystal's structure and ground state.", "A real form can lie above another if it is made at high pressure or temperature. DFT can also misrank two forms, as r²SCAN puts rutile above anatase, and hcp Co above bcc.", "Er is calculated as trivalent, with its 4f electrons held in the core, so their moment and levels are left out. Its PAW file is pslibrary's, regenerated with an added f projector that was set by agreement with VASP.", "The gap in r²SCAN+rVV10 is usually too narrow, but the 4f levels that are left out, above all Pr's and Tb's, can really lie inside a wide gap, and make the real one narrower still."], "caution": "Some of these results are doubtful; see the notes after them.", "values": {"net_doping_per_cm3": [1e+18, 1e+19, 1e+20, 1e+21], "seebeck_coefficient_microvolt_per_K": {"300 K": [621, 423, 232, 83], "600 K": [718, 520, 323, 142], "900 K": [780, 581, 384, 196]}, "seebeck_coefficient_with_scattering_by_density_of_states_microvolt_per_K": {"300 K": [558, 361, 170, 26], "600 K": [650, 452, 256, 75], "900 K": [710, 512, 314, 124]}, "seebeck_coefficient_by_axis_microvolt_per_K": {"best conducting": {"300 K": [612, 414, 223, 78], "600 K": [707, 509, 313, 133], "900 K": [766, 568, 370, 181]}, "second": {"300 K": [667, 470, 276, 102], "600 K": [749, 551, 353, 158], "900 K": [800, 602, 404, 210]}, "third": {"300 K": [620, 422, 227, 70], "600 K": [724, 526, 330, 162], "900 K": [811, 613, 416, 236]}}, "conductivity_over_relaxation_time_1e18_per_ohm_m_s": {"300 K": [0.014, 0.14, 1.3, 9.8], "600 K": [0.0092, 0.092, 0.9, 7.1], "900 K": [0.006, 0.06, 0.59, 5.1]}, "conductivity_over_relaxation_time_by_axis_1e18_per_ohm_m_s": {"best conducting": {"300 K": [0.03, 0.3, 2.9, 20], "600 K": [0.019, 0.19, 1.8, 14], "900 K": [0.012, 0.12, 1.1, 9.5]}, "second": {"300 K": [0.006, 0.061, 0.62, 6.6], "600 K": [0.0056, 0.056, 0.56, 5.0], "900 K": [0.0041, 0.041, 0.41, 3.7]}, "third": {"300 K": [0.005, 0.05, 0.49, 3.2], "600 K": [0.0033, 0.033, 0.32, 2.5], "900 K": [0.0024, 0.024, 0.23, 2.1]}}, "fermi_level_below_the_valence_band_top_eV": {"300 K": [-0.13, -0.07, 0.0, 0.1], "600 K": [-0.32, -0.2, -0.08, 0.06], "900 K": [-0.54, -0.37, -0.19, 0.01]}, "conductivity_mass_in_electron_masses": {"300 K": [2.0, 2.0, 2.1, 2.9], "600 K": [3.1, 3.1, 3.1, 3.9], "900 K": [4.7, 4.7, 4.8, 5.5]}, "seebeck_mass_in_electron_masses": {"300 K": [2.7, 2.7, 2.7, 2.9], "600 K": [2.8, 2.8, 2.8, 2.8], "900 K": [3.1, 3.1, 3.1, 3.1]}, "highest_power_factor_over_relaxation_time_1e10_W_per_m_K2_s": {"300 K": 8.4, "600 K": 15, "900 K": 19}, "doping_at_that_power_factor_per_cm3": {"300 K": 3e+20, "600 K": 6e+20, "900 K": 1e+21}, "seebeck_coefficient_at_that_power_factor_microvolt_per_K": {"300 K": 148, "600 K": 176, "900 K": 196}, "gap_of_these_bands_eV": 5.2}, "structure": {"cell": {"a": 6.743, "b": 11.64, "c": 6.32, "beta": 110.66}, "sites": [["Er", "4g", 0, 0.1663, 0], ["Cl", "4i", 0.2205, 0, 0.2508], ["Cl", "8j", 0.2414, 0.1779, 0.7561]], "relaxed_in": "r²SCAN+rVV10", "starting_structure": "a measured one from the Crystallography Open Database"}, "ground_state": {"method": "r²SCAN+rVV10", "program": "our DFT code", "energy_above_hull_meV_per_atom": 12, "magnetic_order_without_4f_moments": "none"}, "notes_on_the_results": {"notes": ["The bands have a gap of 5.20 eV, against a gap of 5.23 eV without spin–orbit coupling. The 4f electrons of Er are held in the core. That leaves out their moments, which would scatter the carriers, and their levels, which may lie in the gap and trap them.", "Within 0.3 eV of their top, the valence bands have maxima at Γ (one valley), at the zone-boundary point k = (0, 1, 0.5) (one valley, 0.22 eV lower), at Γ (one valley, 0.24 eV lower), at the zone-boundary point k = (0.5, 0.5, −0.5) (2 valleys, 0.26 eV lower) and further off at other points. Here k is in the reciprocal axes of the conventional cell. Valleys with a barrier of under 15 meV between them count as one.", "The highest power factor is sought among the dopings of 10¹⁷ to 10²¹ per cm³ that give the coefficient the carriers' own sign, and leave the Fermi level within 0.5 eV of the gap. At 900 K it is still rising at one of those limits.", "The remaining notes are on the crystal's structure and ground state.", "The crystal lies 12 meV per atom above another structure of this formula, one built by analogy with a form of DyCl₃, in space group Cmcm."]}, "run_times": {"this_property": ["VASP, r²SCAN single point, 2 runs (8 atoms): 43 s (3×3×3 k-mesh, light settings) and 2.7 min (96 k-points) on 4 vCPUs (AMD EPYC).", "VASP, r²SCAN single point with band energies (8 atoms, 36 k-points, bands at 108 k-points): 6.2 min on 4 vCPUs (AMD EPYC).", "VASP, r²SCAN+SOC single point with band energies, 2 runs (8 atoms, 36 k-points): 12 min (bands at 55 k-points) and 29 min (bands at 174 k-points) on 16 vCPUs (AMD EPYC).", "BoltzTraP2, band interpolation and Boltzmann transport (8 atoms, 14 bands, 189 irreducible k-points): 7 s on 4 vCPUs (AMD EPYC).", "BoltzTraP2, band interpolation and search for valleys (8 atoms, 14 bands, 189 irreducible k-points): 3 s on 4 vCPUs (AMD EPYC).", "Together these used 12 vCPU-hours."]}}